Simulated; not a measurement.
{"formula": "Cs2Ni(NO3)4", "space_group": "P-1", "property": "surface energy and band edges", "of": {"face": "(0 1 0)", "termination": "half a plane of O, with half a plane of O at 0.43 Å, half a plane of O at 0.63 Å, N at 0.78 Å, half a plane of O at 1.01 Å and N at 1.43 Å beneath it as cut"}, "method": {"name": "r²SCAN+U (U = 2.4 eV on Ni) on a slab, with HSE06 for the band edges that are marked so", "program": "dft", "known_error": "Magnets with a gap are untested, and on ten faces of other crystals ionisation energies were on average 0.8 eV too low in r²SCAN and 0.4 eV off in HSE06, and up to 1.7 and 1.1 too low. No slab in those tests had a U."}, "notes": ["The slab was started in the crystal's magnetic order, and no other was tried at the face.", "The band edges are the crystal's own, and leave out the face's states in the gap.", "The moments are sizes, for each element's outermost atoms, however deep those lie. Each is within a sphere whose radius is about 0.4 of its atom's shortest bond, so a change in that bond at the face changes the value by that alone.", "The cut isn't flat, but goes round some atoms.", "The cut breaks 9.8 Cs–O (3.14 to 3.52 Å) and 2.4 Ni–O (2.01 Å) bonds per nm², for the two new faces together.", "With a U, the d or f electrons at a face may have several states, and no other was sought.", "The slab is bare and stoichiometric. A learned potential (PET-OMat) chose its cut and starting positions, from which r²SCAN+U relaxed it, with its middle held. A reconstruction may have been missed.", "The remaining notes are on the crystal's structure and ground state.", "In our tests on oxides of divalent Mn or Ni, the gap in r²SCAN with a U was mostly too narrow, by up to 1.8 eV.", "r²SCAN+U can choose the wrong magnetic order, or give one to a crystal that really has none."], "caution": "The crystal's structure or ground state is in some doubt; see the notes after the results.", "values": {"surface_energy_J_per_m2": 0.28, "ionisation_energy_eV": 7.35, "electron_affinity_eV": 3.81, "ionisation_energy_hse06_eV": 8.32, "electron_affinity_hse06_eV": 3.32, "gap_at_face_eV": 1.82, "filled_surface_states_above_valence_top_eV": 1.02, "empty_surface_states_below_conduction_bottom_eV": 0.69, "tensile_surface_stress_averaged_over_directions_N_per_m": -0.2, "outer_atoms_move_out_from_slab_middle_A": {"O": -0.72}, "moment_within_spheres_of_topmost_atoms_μB": {"Ni": 1.63}, "their_moment_within_spheres_in_the_crystal_μB": {"Ni": 1.68}}, "structure": {"cell": {"a": 6.262, "b": 7.762, "c": 13.317, "alpha": 88.46, "beta": 78.64, "gamma": 72.3}, "sites": [["Cs", "2i", 0.159, 0.2208, 0.0966], ["Cs", "2i", 0.3502, 0.2973, 0.4208], ["Ni", "2i", 0.4392, 0.7645, 0.2356], ["N", "2i", 0.0053, 0.8731, 0.3766], ["N", "2i", 0.242, 0.4661, 0.7052], ["N", "2i", 0.3068, 0.6525, 0.0935], ["N", "2i", 0.3157, 0.9609, 0.8102], ["O", "2i", 0.0708, 0.7129, 0.4007], ["O", "2i", 0.0946, 0.5854, 0.6749], ["O", "2i", 0.129, 0.9302, 0.3024], ["O", "2i", 0.1755, 0.0188, 0.5785], ["O", "2i", 0.1809, 0.0669, 0.878], ["O", "2i", 0.2295, 0.4242, 0.7982], ["O", "2i", 0.2452, 0.5998, 0.0221], ["O", "2i", 0.3088, 0.8061, 0.7962], ["O", "2i", 0.3052, 0.5753, 0.1784], ["O", "2i", 0.3803, 0.7904, 0.0871], ["O", "2i", 0.4256, 0.3752, 0.6442], ["O", "2i", 0.476, 0.0086, 0.7505]], "relaxed_in": "r²SCAN+U (U = 2.4 eV on Ni)", "starting_structure": "a calculated one from the Materials Project", "slab": {"atoms": 114, "thickness_A": 22.2, "surface_cell": {"a": 6.26, "b": 13.32, "gamma": 101.4}}}, "ground_state": {"method": "r²SCAN+U", "program": "dft", "energy_above_hull_meV_per_atom": 0, "magnetic_order": "ferromagnetic", "kind_of_order_is_decided_in_this_method": false}, "notes_on_the_results": {"notes": ["Another cut of this face gives 0.17 J/m².", "The remaining notes are on the crystal's structure and ground state.", "The magnetic order is undecided, since the lowest states are too close to rank with confidence."]}, "run_times": {"this_property": ["The learned potential PET-OMat, first guess at the structure, which DFT may not use (38 atoms): 21 s on 4 vCPUs (AMD EPYC).", "The learned potential PET-OMat, screening and relaxations of candidate slabs, 5 runs: from 3.3 min (at most 96 atoms, 1 face) to 20 min (at most 200 atoms, 9 faces) on 16 vCPUs (AMD EPYC), summing to 44 min.", "r²SCAN+U relaxation in a fixed cell, 10 runs (spin-polarised, cell with vacuum): from 38 s (38 atoms, 9 k-points, 5 steps) to 4.1 min (114 atoms, 6 k-points, 10 steps) on 16 vCPUs (AMD EPYC), summing to 22 min.", "r²SCAN+U single point, 18 runs (spin-polarised): from 15 s (38 atoms, 4 k-points, cell with vacuum) to 2.5 min (114 atoms, 8 k-points, cell with vacuum) on 16 vCPUs, summing to 17 min.", "r²SCAN+U single point with band energies, 7 runs (spin-polarised): from 14 s (38 atoms, 12 k-points, bands at 1 k-point) to 4.6 min (114 atoms, 8 k-points, bands at 17 k-points, cell with vacuum) on 16 vCPUs, summing to 18 min.", "HSE06 single point with band energies (38 atoms, 12 k-points, bands at 1 k-point, spin-polarised): 37 s on 32 vCPUs (Intel Xeon).", "HSE06 single point, 5 runs (spin-polarised, cell with vacuum): from 45 s (38 atoms, 4 k-points) to 3.8 min (76 atoms, 2 k-points) on 16 vCPUs, summing to 9.8 min.", "Together these used 30 vCPU-hours.", "These runs were for 5 cuts of its faces together."]}}